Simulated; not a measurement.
{"material": "amorphous SiO₂/largely crystalline HfO₂ with an oxide layer of Dy, at 3.6×10¹⁴ cations/cm²", "family": "thinner and thicker dipole layers between amorphous silica and largely crystalline hafnia", "design": {"dopant": "Dy", "codopant": null, "share": 50, "cations": 4}, "added_cations_1e14_per_cm2": {"Dy": 3.63}, "method": "Learned potentials made this structure. NEP89 quenched the two films, and PET-MAD relaxed them, and then, with every mass set to 25 u, melted the middle of the stack at 5000 K, held it at 3200 K for 4.5 ps, cooled it to 1400 K in 9 ps and then to 100 K, and relaxed it. r²SCAN in our DFT code at 500 eV (PAW, Γ point, dipole correction) then relaxed it for up to 12 steps, towards 0.12 eV/Å. Atoms tagged 0 stayed where the potentials put them, and those tagged 2 moved as one body. The undoped stacks' and crystalline oxides' values were calculated beforehand in our DFT code, with the same PAW files. A threshold shift is the vacuum step of a blank, which is the same stack with a layer of HfO₂, less this stack's. The learned potential is poor for open 4f shells, so it melted Y in place of Dy, and only the DFT relaxation tells the two apart. There Dy is trivalent, with its 4f electrons held in the core, so their levels are left out of the gap. The blank's layer has as many cations as this one. What HSE06 adds to the blank is taken from a blank with eight. No cell was tested for whether bonds still join the silica to the hafnia.", "check_against_measurements": {"summary": "At these doses this method failed its check, on La, Al and Y. With 4 cations their shifts from the blank were 0.165 V off (root mean square), where predicting no shift gives 0.166, and with 12 they were 0.37 V off, against 0.29. From the stack with no layer, which wasn't the check's zero, they were 0.05 and 0.20 V off. At both doses the three came out in the measured order, and differences between them were 0.04 and 0.31 V off, against 0.26 and 0.47 for predicting none. The measured values were interpolated or scaled from other doses. The other elements, and the gap, thickness and energy, are unchecked.", "properties": {}}, "limits": "There is no silicon channel, gate metal or fixed charge, and the layer was put at the interface by hand. The potentials have no explicit long-range electrostatics. PET-MAD's energies favour large dipoles more than r²SCAN's do, so it probably exaggerates differences between layers. The slab's free faces can set its gap. The melt's height is fixed by an assumed volume for each oxide, which the added thickness mostly repeats.", "caution": "Some of these results are doubtful; see the notes after them.", "zero_of_the_shifts": "The blank only adds HfO₂ to HfO₂, which should shift nothing, yet its vacuum step lies 0.21 ± 0.05 V from that of the stack with no layer, for an unknown cause. So the zero of these shifts is unsure by about that much, and those from the blank were mostly more negative than the measured ones. This layer's mean shift is negative from the blank and positive from the stack with no layer, so the calculation doesn't show which way it moves a threshold.", "cells": 127, "threshold_shift_V": {"mean": -0.096, "standard_error": 0.072}, "added_thickness_angstrom": {"mean": 1.314, "standard_error": 0.022}, "slab_gap_r2SCAN_plus_HSE06_opening_eV": {"mean": 4.976, "standard_error": 0.036}, "energy_per_cation_from_crystalline_oxide_eV": {"mean": -0.164, "standard_error": 0.055}, "single_cells_shifts_V": [0.52, 0.55, 0.8, -0.81, 0.51, -0.98, -0.51, 0.78, -0.02, -0.81, -0.83, -0.05, -0.2, 0.46, 0.54, -0.15, 0.02, -0.19, 0.82, 0.74, 0.41, -0.05, -1.16, 0.81, 1.49, -1.2, 1.6, -1.44, 0.44, -0.26, -0.3, -0.11, -1.18, -0.16, -0.36, 0.49, 0.28, 0.39, -0.74, -0.83, -0.03, 0.01, 0.33, -0.18, 0.14, -0.31, 0.34, -0.54, -0.34, 0.16, 0.23, -1.57, -0.59, -0.93, -0.61, 1.13, -2.54, 0.49, -0.69, -0.58, -1.74, 0.01, 0.7, -0.72, 0.58, -1.44, 0.41, 0.57, 0.19, 0.17, -0.13, -0.31, 1.64, 0.87, 0.07, -0.86, 0.49, -0.93, -0.19, 1.25, 0.05, 0.16, -0.06, 0.65, 0.23, 0.54, -0.63, -0.65, 0.41, 2.08, 0.3, -0.05, 0.36, -1.57, -1.46, 0.96, 0.89, 0.07, -1.56, 0.73, -0.67, 1.36, -0.91, -1.74, -0.19, 1.23, 0.24, -0.49, -1.24, -1.61, -0.38, -0.83, -1.02, -0.44, 1.14, -0.19, -1.3, 0.01, -0.06, 0.59, 0.08, -0.4, -0.05, -1.2, -0.21, 0.62, 0.24], "report": "Means over 127 cells, each ± its standard error. Learned potentials melted, quenched and relaxed them, and r²SCAN relaxed their middles further.\nLeft out: 1 because the gap was under 0.2 eV.\nThreshold shift from the blank: −0.10 ± 0.07 V. Single cells scatter by 0.81 V, with quartiles of −0.64, −0.05 and +0.47 V.\nThat is a dipole of −0.07 ± 0.05 D for each added cation, counted positive where the hafnia's side is positive.\nFrom the stack with no layer, the shift would be +0.12 ± 0.08 V. At this dose that zero came nearer the measurements, on the three elements that were compared.\nFormal ionic charges on the same atoms, with no electronic screening, would give +0.25 ± 0.32 V from the blank.\nIn 4 of the cells, HSE06 at fixed atoms moves the shift by +0.01 ± 0.02 V. That isn't included.\nMeasured with Dy alone, in other stacks: about −0.25 V from a 1 nm cap, of which an unknown share reached the interface (Van Elshocht et al., Journal of Vacuum Science and Technology B 27, 209, 2009).\nDy: effective coordination number 5.1, with Dy–O bonds of 2.25 Å. Of its oxygens, 49% also bind Si and 65% Hf. Its depths have a standard deviation of 1.5 Å.\nAgainst the stack with no layer, Si–O–Si bridges change by −1.8 ± 0.2 a cell, and oxygens on just one Si by +3.7 ± 0.4. Against the blank, whose HfO₂ itself opens about two bridges, they change by −0.3 ± 0.2 and +0.6 ± 0.4.\nThickness added to the stack with no layer: +1.31 ± 0.02 Å. The melt was held 1.35 Å taller, by an assumed 37.3 Å³ for each added cation with its oxygen, so this thickness mostly repeats an input.\nGap of the whole slab: 4.98 ± 0.04 eV, against 5.13 in the blank. It is r²SCAN's mean of 3.94 eV, plus the 1.04 eV that HSE06 adds in 4 of the cells.\nIn r²SCAN the highest filled state lies 95% on O, with 25% in the two unmelted outer layers. In r²SCAN the lowest empty state lies 49% on Hf, 45% on O, with 66% in the two unmelted outer layers. A state's shares are as our DFT code divides it among the atoms, and another division would give other shares.\nEnergy to take in a cation from Dy₂O₃ (space group 206, relaxed in r²SCAN in VASP): −0.16 ± 0.06 eV. It includes what the fast quench leaves in the glass.\nThe learned potential is poor for open 4f shells, so it melted Y in place of Dy, and only the DFT relaxation tells the two apart. There Dy is trivalent, with its 4f electrons held in the core, so their levels are left out of the gap.\nThe blank's layer has as many cations as this one. What HSE06 adds to the blank is taken from a blank with eight. No cell was tested for whether bonds still join the silica to the hafnia.\nr²SCAN's root mean square force on the melted atoms was 0.17 eV/Å before it relaxed them. The largest force left in a cell has a median of 0.10 eV/Å, and is at most 1.33.", "notes_on_the_results": {"known_limit": "Where our DFT code holds a lanthanide's 4f shell in the core, it uses pslibrary's PAW files with an added f projector. That projector was set by agreement with VASP, so a repeat in VASP isn't wholly independent. "}, "run_times": ["melt and quench of 2 cells with the learned potential PET-MAD, 64 runs (154 atoms): 2,453 to 8,651 s each on 4 vCPUs (AMD EPYC, Intel Xeon).", "r²SCAN relaxation in our DFT code, 128 runs (154 atoms): 119 to 1,497 s each on 16 vCPUs (AMD EPYC, Intel Xeon).", "HSE06 single point in our DFT code, 4 runs (154 atoms): 420 to 805 s each on 16 vCPUs (AMD EPYC, Intel Xeon)."]}